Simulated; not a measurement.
{"formula": "GeSb4S7", "space_group": "P2_1/m", "property": "point defect", "of": {"defect": "Ni on Ge's site"}, "method": {"name": "r²SCAN+rVV10 supercell at one k-point, searched from several starting structures in PBEsol, corrected for its size, and set against HSE06's band edges", "program": "VASP 6.6.1, with our DFT code for the band edges and the permittivity, our DFT code for the search for higher spins, and pydefect 0.10.1 for the correction", "known_error": "Twenty-nine levels of Ti to Cu, nearly all in tetrahedral semiconductors, were 0.2 eV from measured ones on average, but both in gaps of over 3.5 eV were 0.8 too high; formation energies were 0.5 eV off for Schottky and Frenkel pairs, nearly all in halides, and a like calculation of neutral oxygen vacancies was 0.8 eV off."}, "notes": ["Charges from +2 to −4 were calculated, in a supercell of 72 atoms whose images lie 11.3 Å apart. There, at one mean-value k-point, away from Γ, VASP relaxed 37 defect structures with PBEsol, and then, with r²SCAN+rVV10, the best at each charge that the defect held. A relaxation stops, often at its first step in the second functional, once it is predicted to gain under 4 meV more in the first or 8 meV in the second, and that gain is counted. One that runs out of steps may have up to 50 meV left. The size correction (after Kumagai and Oba) uses a static permittivity of 11 to 90 by axis.", "The remaining notes are on the crystal's structure and ground state.", "The gap in r²SCAN+rVV10 is typically 20 to 30% too narrow, by our tests."], "caution": "Some of these results are doubtful; see the notes after them.", "values": {"host_band_gap_eV": 1.63, "stable_charges": null, "transition_levels": [{"charges": "+1/0", "above_valence_band_eV": null, "below_conduction_band_eV": null}, {"charges": "0/-1", "above_valence_band_eV": 1.02, "below_conduction_band_eV": 0.61}, {"charges": "-1/-2", "above_valence_band_eV": 1.2, "below_conduction_band_eV": 0.43}], "formation_energy_with_fermi_level_at_valence_band_top_eV": {"+1": 0.9, "0": 0.91, "-1": 1.93, "-2": 3.13}, "formation_energy_with_fermi_level_in_mid_gap_eV": 0.91, "growth_for_these_energies": {"favours_the_defect": "most", "chemical_potentials_from_elements_at_0_K_eV": {"Ni": -0.67, "Ge": -0.14}, "in_equilibrium_with": ["the phases into which the crystal would decompose, in its place", "elemental Sb", "solid GeS₂ from the Materials Project", "solid Sb₂S₃ from the Materials Project", "solid NiGeS from our own calculations"]}, "unpaired_electrons": {"+1": null, "0": 2, "-1": 1, "-2": 0}, "capture_of_a_carrier": {"charge_before": -1, "captures": "hole", "zero_phonon_line_eV": 1.02, "relaxation_energy_eV": null, "mean_phonon_energy_meV": null, "huang_rhys_factor": null, "classical_barrier_to_nonradiative_capture_eV": null, "emission_peak_if_radiative_eV": null, "emission_width_at_300_K_eV": null}}, "structure": {"cell": {"a": 11.343, "b": 3.814, "c": 13.97, "beta": 104.97}, "sites": [["Ge", "2e", 0.1377, 0.25, 0.2924], ["Sb", "2e", 0.4245, 0.25, 0.8759], ["Sb", "2e", 0.555, 0.25, 0.613], ["Sb", "2e", 0.8378, 0.25, 0.0272], ["Sb", "2e", 0.8479, 0.25, 0.4515], ["S", "2e", 0.0099, 0.25, 0.6088], ["S", "2e", 0.026, 0.25, 0.8923], ["S", "2e", 0.261, 0.25, 0.4617], ["S", "2e", 0.3926, 0.25, 0.0434], ["S", "2e", 0.5409, 0.25, 0.3172], ["S", "2e", 0.7386, 0.25, 0.7524], ["S", "2e", 0.7467, 0.25, 0.1744]], "relaxed_in": "r²SCAN+rVV10", "starting_structure": "a guess, made by putting other elements into another crystal's structure, and relaxing or resizing it with learned potentials"}, "ground_state": {"method": "r²SCAN+rVV10", "program": "our DFT code", "energy_above_hull_meV_per_atom": 25, "magnetic_order": "none"}, "notes_on_the_results": {"notes": ["Aligned by the mean electrostatic potential, HSE06's valence-band top lies 0.25 eV below r²SCAN+rVV10's, and its conduction-band bottom 0.16 eV above r²SCAN+rVV10's, whose gap is 1.22 eV with the supercell's settings. These values leave out spin–orbit coupling, which narrows the ground state's gap by 0.03 eV. Unless it is said below, a deep level stays put while those edges move, so its depth changes by that edge's shift.", "At a charge of 0, with two unpaired electrons and 79% of the atoms' spin on one Ni, it has 4 S at 2.27 to 2.52 Å, where Ge had 3 S at 2.42 to 2.54 Å, and lies 0.4 Å off the site. At a charge of −1, with one unpaired electron and 84% of the atoms' spin on one Ni, it has 3 S at 2.19 to 2.27 Å, where Ge had 3 S at 2.42 to 2.54 Å, and lies 1.0 Å off the site. At a charge of +1, with one unpaired electron and 76% of the atoms' spin on one Ni, it has 5 S at 2.30 to 2.41 Å, where Ge had 3 S at 2.42 to 2.54 Å, and lies 0.6 Å off the site. At a charge of −2, it has 3 S at 2.13 to 2.27 Å, where Ge had 3 S at 2.42 to 2.54 Å, and lies 1.4 Å off the site. At a charge of −4, it has 3 S at 2.20 to 2.23 Å and 2 Sb at 2.52 Å, where Ge had 3 S at 2.42 to 2.54 Å, and lies 1.4 Å off the site.", "These energies put the crystal 25 meV per atom above its competing phases of other formulas, which is within the functional's error, so it is taken as level with them, which narrows the chemical potentials' range or fixes them.", "Where a closed shell's last filled and first empty orbitals lay close in energy and were at least partly localised, our DFT code relaxed it in r²SCAN+rVV10 both without spin and as a triplet. For the charge of +2, where they lay 0.12 eV apart, the triplet puts a hole into the valence band, and so isn't counted as a state of the defect; its total energy is 0.19 eV lower than the closed shell's. With the true, wider gap the defect might hold such a triplet, so the spin at +2 is unsure in r²SCAN+rVV10. No state with opposed spins and no net moment was sought.", "For the charge of +2 the higher spin is passed over only for how its spread carriers are counted. With the true, wider gap the defect might hold them otherwise than in r²SCAN+rVV10, and that spin might then be the lower. So the energy at a charge of +2 turns on that, and isn't settled. That leaves the list of stable charges and the level (+1/0) unsettled.", "At a charge of −1 the defect can capture a hole from the valence-band top, which frees 1.02 eV. The energy that the atoms then give to phonons is uncertain, since before they move the captured carrier may lie partly in a band, so it isn't given, and nor is what follows from it. Any error in HSE06's gap passes into these energies. Transitions within Ni's own d or f shells weren't calculated.", "Where Ni has a partly filled d or f shell, its levels are less sure, since r²SCAN misplaces such a shell. The spin isn't settled, since with three unpaired electrons the charge of +1 lies only about 0.09 eV higher than with one.", "This method gives each carrier all of its band edge's move from r²SCAN to HSE06, or none of it, though a carrier may really take a part. Carriers that several atoms near the defect share are given none, which may leave the calculated state too low at a charge of +2 and +1. Carriers in a wide orbital are given all of it, which raises the calculated state by 0.2 eV at a charge of −3, and may be too much. So the energy at a charge of +2 turns on that, and isn't settled. That leaves the same results unsettled.", "The charge −3 misses being stable by 0.21 eV. But its electron is taken to move with the conduction-band bottom from r²SCAN to HSE06, which adds 0.16 eV, while those at −4 aren't, in much the same structure. So it may be stable, and its energy and levels aren't settled. Whether a charge more negative than −2 is stable isn't known, since that turns on an energy that this method can't give.", "These numbers aren't settled, and are only for information. The charges that came out stable are +1, 0, −1, −2 and −4. With the Fermi level at the valence-band top, the formation energy came out at 0.91 eV at a charge of +2, 4.77 eV at −3 and 5.99 eV at −4. Counted from the valence-band top, the runs put the level (+1/0) at 0.01 eV and the level (−2/−4) at 1.43 eV.", "With the Fermi level less than 0.06 eV below the conduction-band bottom its energy is below zero, so it would form until it had pushed the Fermi level back.", "The charge −1 is stable by only 0.09 eV, which is within this method's error, so it may not be stable at all. An electron that might trap itself beside it wasn't sought. Only the nearest neighbours are listed, so longer bonds may be left out.", "The remaining notes are on the crystal's structure and ground state.", "Learned potentials relaxed some other structures of this formula and put them higher, and DFT didn't calculate them, so one may still be lower."]}, "run_times": {"this_property": ["Our DFT code, r²SCAN single point (24 atoms, 18 k-points): 16 s on 4 vCPUs (AMD EPYC).", "Our DFT code, r²SCAN single point (24 atoms, 72 k-points): 10 s on 16 vCPUs (AMD EPYC).", "Our DFT code, r²SCAN single point with band energies, 3 runs (24 atoms): from 12 s (42 k-points, bands at 4 k-points) to 15 s (18 k-points, bands at 26 k-points) on 16 vCPUs (AMD EPYC), summing to 42 s.", "Our DFT code, HSE06 single point with band energies (24 atoms, 30 k-points, bands at 4 k-points): 5.1 min on 32 vCPUs (AMD EPYC).", "Our DFT code, r²SCAN DFPT Γ-point phonons, permittivity and Born charges with their ground state (24 atoms, 42 k-points, further k-points of its own for the field's response): 3.6 min on 16 vCPUs (AMD EPYC).", "Our DFT code, r²SCAN DFPT Γ-point phonons with their ground state (24 atoms, 160 k-points): 11 min on 16 vCPUs (AMD EPYC).", "pydefect, finite-size charge corrections, 42 runs: 2 to 6 s each on 4 vCPUs, summing to 2.1 min.", "Our DFT code, r²SCAN+rVV10 relaxation of a supercell's atoms, to compare its spins, 2 runs (72 atoms, 1 k-point): 2.2 min (3 steps) and 6.8 min (spin-polarised, 5 steps) on 4 vCPUs (Intel Xeon).", "Its runs, timed or not, include those on the perfect crystal, and any on an element, but not those behind its hull of competing phases."]}}